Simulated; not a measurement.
{"formula": "TiAs", "space_group": "P6_3/mmc", "property": "surface energy and work function", "of": {"face": "(0 0 0 1)", "termination": "half a plane of As, with Ti at 1.59 Å beneath it as cut"}, "method": {"name": "r²SCAN on a slab", "program": "dft", "known_error": "In our r²SCAN tests, work functions were 0.2 eV too low on average and up to 0.7 (37 faces of 16 crystals), and five elements' mean surface energies within 21% of measurement; compounds' are untested."}, "notes": ["The surface stress is rough: in our test on one face of a metal, it went from 0.8 to 1.9 N/m with the mesh and the thickness.", "The cut leaves half of one plane on each side, and a face that ends in a whole plane can have very different values.", "The cut breaks 26.1 Ti–As (2.64 Å) and 8.7 Ti–Ti (3.19 Å) bonds per nm², for the two new faces together.", "The slab is bare and stoichiometric. A learned potential (PET-OMat) chose its cut and starting positions, from which r²SCAN relaxed it. A reconstruction may have been missed, and no other thickness was tried."], "values": {"surface_energy_J_per_m2": 1.9, "work_function_eV": 5.06, "tensile_surface_stress_averaged_over_directions_N_per_m": 0.3, "outer_atoms_move_out_from_slab_middle_A": {"As": 0.01}}, "structure": {"cell": {"a": 3.643, "c": 12.026}, "sites": [["Ti", "4f", "1/3", "2/3", 0.6175], ["As", "2a", 0, 0, 0], ["As", "2c", "1/3", "2/3", 0.25]], "relaxed_in": "r²SCAN", "starting_structure": "a calculated one from the Materials Project", "slab": {"atoms": 16, "thickness_A": 12.0, "surface_cell": {"a": 3.64, "b": 6.31, "gamma": 90.0}}}, "ground_state": {"method": "r²SCAN", "program": "dft", "energy_above_hull_meV_per_atom": 0, "magnetic_order": "none"}, "run_times": {"this_property": ["The learned potential PET-OMat, first guess at the structure, which DFT may not use (8 atoms): 7 s on 4 vCPUs (AMD EPYC).", "The learned potential PET-OMat, screening and relaxations of candidate slabs, 3 runs (at most 112 atoms): from 29 s (1 face) to 2.7 min (13 faces) on 16 vCPUs (AMD EPYC), summing to 4.4 min.", "r²SCAN relaxation in a fixed cell, 3 runs (cell with vacuum): from 37 s (16 atoms, 60 k-points, 5 steps) to 1.9 min (64 atoms, 15 k-points, 6 steps) on 16 vCPUs (AMD EPYC), summing to 3.7 min.", "r²SCAN relaxation in a fixed cell (32 atoms, 30 k-points, cell with vacuum, 5 steps): 3.6 min on 4 vCPUs (Intel Xeon 6975P-C).", "r²SCAN single point, 3 runs: from 70 s (8 atoms, 1,575 k-points) to 3.9 min (32 atoms, 75 k-points, cell with vacuum) on 4 vCPUs (Intel Xeon), summing to 6.8 min.", "r²SCAN single point, 5 runs: from 28 s (16 atoms, 135 k-points, cell with vacuum) to 1.8 min (64 atoms, 40 k-points, cell with vacuum) on 16 vCPUs (AMD EPYC), summing to 4.9 min.", "Together these used 4.2 vCPU-hours.", "These runs were for 4 cuts of its faces together."]}}